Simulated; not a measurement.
{"formula": "InSn2SbSe5", "space_group": "Cmc2_1", "property": "one free layer's structure and bands, and the energy to peel it off the crystal", "method": {"name": "r²SCAN+rVV10, with HSE06 for the gap that is marked so", "program": "dft", "known_error": "In our tests its exfoliation energies lay within the wide scatter of measurements for three crystals and 35% under the one measurement for a fourth, the gaps of 11 monolayers were on average a fifth narrower than tunnelling spectra give on a substrate (which itself narrows them), and the ionisation energies of three dichalcogenides were within 0.15 eV of the usual values on a substrate, so that with the narrow gaps their affinities came out 0.4 to 0.6 eV too large, while wide-gap BN's ionisation energy was 1.5 eV too small. Those tests were all without HSE06."}, "notes": ["Energies are for each Å² that the layer has in the crystal.", "X lies along the layer's a, and Y along its b.", "The layer's other figures leave out spin–orbit coupling.", "The layer was relaxed with about 14 Å of vacuum between its images, keeping its symmetry, and wasn't tested for distortions or unstable vibrations.", "The space group and the ground state are the bulk crystal's, as are the sizes of the errors in the later notes, though their warnings about the method hold for the layer too.", "The remaining notes are on the crystal's structure and ground state.", "Without spin–orbit coupling, a narrow gap in r²SCAN+rVV10 of a compound of Sb, Te, Hg or Tl can be too wide as well as too narrow."], "caution": "Some of these results are doubtful; see the notes after them.", "structure": {"free_layer": {"layer_group_in_its_standard_setting": "pm2_1b", "cell": {"a": 4.038, "b": 11.385, "gamma": 90.0}, "columns": ["element", "x", "y", "height_Å"], "atoms": [["In", 0.0, 0.0617, -0.169], ["In", 0.0, 0.5617, 0.169], ["Sn", 0.0, 0.1253, -6.845], ["Sn", 0.5, 0.5064, -2.904], ["Sn", 0.5, 0.0064, 2.904], ["Sn", 0.0, 0.6253, 6.845], ["Sb", 0.5, 0.1524, -3.489], ["Sb", 0.5, 0.6524, 3.489], ["Se", 0.5, 0.0059, -5.517], ["Se", 0.0, 0.2823, -4.909], ["Se", 0.0, 0.9917, -2.578], ["Se", 0.0, 0.3869, -1.596], ["Se", 0.5, 0.6781, -0.843], ["Se", 0.5, 0.1781, 0.843], ["Se", 0.0, 0.8869, 1.596], ["Se", 0.0, 0.4917, 2.578], ["Se", 0.0, 0.7823, 4.909], ["Se", 0.5, 0.5059, 5.517]], "relaxed_in": "r²SCAN+rVV10"}, "bulk_crystal": {"cell": {"a": 4.057, "b": 18.187, "c": 13.382}, "sites": [["In", "4a", 0, 0.0471, 0], ["Sn", "4a", 0, 0.3632, 0.2362], ["Sn", "4a", 0, 0.3738, 0.8816], ["Sb", "4a", 0, 0.298, 0.5951], ["Se", "4a", 0, 0.0228, 0.3354], ["Se", "4a", 0, 0.1484, 0.5915], ["Se", "4a", 0, 0.1882, 0.948], ["Se", "4a", 0, 0.2075, 0.2506], ["Se", "4a", 0, 0.4678, 0.6184]], "relaxed_in": "r²SCAN+rVV10", "starting_structure": "a calculated one from the Alexandria database"}}, "values": {"exfoliation_energy_meV_per_Å2": null, "exfoliation_energy_without_relaxing_the_layer_meV_per_Å2": 53.1, "layer_band_gap_eV": null, "layer_spacing_in_the_crystal_Å": 9.09, "shortest_contact_between_layers_Å": 3.46}, "ground_state": {"method": "r²SCAN+rVV10", "program": "dft", "energy_above_hull_meV_per_atom": 39, "magnetic_order": "none"}, "notes_on_the_results": {"notes": ["As the free layer relaxes it breaks or forms bonds (Se–Sn goes from 4.28 to 2.84 Å), so it's no longer the crystal's layer. The state of the free layer is in doubt, since its cell was still changing at our limit on its steps. So the relaxed layer's figures are unreliable, and none is given as a value. Its structure is given as its runs left it.", "The layer changes its shape when it's freed, with atoms moving by up to 1.6 Å.", "Where the edges lie is less sure than the gap, since other valleys may come close.", "In HSE06, by the DFT code, at the same positions and without spin–orbit coupling, the layer's gap is 2.01 eV, indirect by 0.11 eV. The crystal's gap in HSE06 is 1.19 eV.", "In the DFT code's r²SCAN+rVV10, the layer's gap is 1.56 eV with spin–orbit coupling and 1.65 eV without.", "The shortest contact between the crystal's layers is Sn–Se, which may be partly a chemical bond, unlike those in the van der Waals crystals of our tests."]}, "run_times": {"this_property": ["r²SCAN+rVV10 single point, 4 runs (18 atoms): from 20 s to 27 s (both of those: 96 k-points) on 16 vCPUs (AMD EPYC), summing to 90 s.", "r²SCAN+rVV10 single point, 2 runs (18 atoms, cell with vacuum): 30 s (8 k-points) and 41 s (12 k-points) on 4 vCPUs (AMD EPYC).", "r²SCAN+rVV10 relaxation in a fixed cell, 11 runs (18 atoms, 24 k-points, cell with vacuum): from 32 s (7 steps) to 99 s (19 steps) on 16 vCPUs (AMD EPYC), summing to 8.0 min.", "r²SCAN+rVV10 single point with band energies, 6 runs (18 atoms, cell with vacuum): from 22 s (10 k-points, bands at 11 k-points) to 41 s (12 k-points, bands at 31 k-points) on 16 vCPUs (AMD EPYC), summing to 3.4 min.", "HSE06 single point with band energies, 2 runs (18 atoms): 58 s (6 k-points, bands at 2 k-points, cell with vacuum) and 82 s (40 k-points, bands at 7 k-points) on 32 vCPUs (AMD EPYC).", "r²SCAN+rVV10+SOC single point with band energies (18 atoms, 8 k-points, bands at 17 k-points, cell with vacuum): 88 s on 16 vCPUs (AMD EPYC).", "Together these used 5.2 vCPU-hours."]}}